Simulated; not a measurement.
{"formula": "Ag4OF", "space_group": "P2/m", "property": "magnetic ground state among collinear orders", "method": {"name": "r²SCAN", "program": "dft", "known_error": "On oxides and halides that come out as metals without a U in our tests, it told rightly whether a magnet has a net moment or is an antiferromagnet in 25 of 44, and gave moments to 32 of 38 that have no magnetic order. Its competing phases and elements may have used any of our builds. Put on one zero, their energies agreed within 0.13 meV per atom in nine of ten, but about one magnetic run in fifty ended in another state."}, "notes": ["The moments are spins alone, and a site's is that within a sphere whose radius is about 0.4 of its atom's shortest bond.", "Without a U, r²SCAN can turn an insulating oxide or halide with moments into a metal."], "caution": "Some of these results are doubtful; see the notes after them.", "structure": {"cell": {"a": 5.318, "b": 3.032, "c": 5.678, "beta": 108.11}, "sites": [["Ag", "2m", 0.2261, 0, 0.7017], ["Ag", "2n", 0.2539, 0.5, 0.2903], ["O", "1a", 0, 0, 0], ["F", "1e", 0.5, 0.5, 0]], "relaxed_in": "r²SCAN", "starting_structure": "a calculated one from the Alexandria database"}, "values": {"magnetic_order": "ferromagnetic", "kind_of_order_is_decided_in_this_method": false, "net_moment_μB_per_formula_unit": 0.18, "magnetisation_T": 0.025, "site_moments_μB": {"O": 0.15}, "spin_polarisation_at_fermi_level_percent": -45, "list_of_orders": [{"order": "parallel spins", "energy_meV_per_magnetic_atom": 0}, {"order": "no moments", "energy_meV_per_magnetic_atom": 3.2}]}, "ground_state": {"method": "r²SCAN", "program": "dft", "energy_above_hull_meV_per_atom": 61}, "notes_on_the_results": {"notes": ["By their coarse meshes of k-points, the list's energies can be several meV off.", "The polarisation is averaged over about 0.1 eV, and is negative since it favours the minority spin.", "The magnetic order is undecided, since a rougher run with opposed spins, which are slight within the atomic spheres, ended near or below parallel spins and wasn't followed up. The values are for the lowest of the other states. DFT often gives a metal weak moments that the real one lacks, so this one's may not be real.", "No state is clearly lower than this one, of those found from six collinear starts. The list's distances and energies, per O, are from rougher runs with fewer k-points, on the structure relaxed from parallel spins. With the two compared states relaxed and with the full k-points, the best other state lies 7.2 meV per O higher. One rougher run, whose opposed spins are slight within the atomic spheres, ended 0.4 meV per O above parallel spins, and isn't counted among the other states. So parallel spins may lead by less or not at all."]}}